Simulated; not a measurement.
{"formula": "Sr3Lu2O6", "space_group": "I4/mmm", "property": "point defect", "of": {"defect": "O vacancy", "site_is_one_of": [["O", "4e", 0, 0, 0.2982], ["O", "8g", 0, 0.5, 0.0806]]}, "method": {"name": "r²SCAN supercell at one k-point, searched from several starting structures in PBEsol, corrected for its size, and set against HSE06's band edges", "program": "VASP 6.6.1, with our DFT code for the band edges and the permittivity, and pydefect 0.10.1 for the correction", "known_error": "Seven anion vacancies' levels were 0.6 eV from measured ones on average; formation energies were 0.5 eV off for Schottky and Frenkel pairs, nearly all in halides, and a like calculation of neutral oxygen vacancies was 0.8 eV off."}, "notes": ["The remaining notes are on the crystal's structure and ground state.", "The gap in r²SCAN is typically 20 to 30% too narrow, by our tests."], "caution": "Some of these results are doubtful; see the notes after them.", "values": {"stable_charges": null, "transition_levels": null, "formation_energy_with_fermi_level_at_valence_band_top_eV": null, "formation_energy_with_fermi_level_in_mid_gap_eV": null}, "structure": {"cell": {"a": 4.215, "c": 20.238}, "sites": [["Sr", "2a", 0, 0, 0], ["Sr", "4e", 0, 0, 0.1819], ["Lu", "4e", 0, 0, 0.3996], ["O", "4e", 0, 0, 0.2982], ["O", "8g", 0, 0.5, 0.0806]], "relaxed_in": "r²SCAN", "starting_structure": "a guess, made by putting other elements into a structure that a learned potential had relaxed, and scaling its cell"}, "ground_state": {"method": "r²SCAN", "program": "our DFT code", "energy_above_hull_meV_per_atom": 125, "magnetic_order": "none"}, "notes_on_the_results": {"notes": ["By its imaginary polar vibration the perfect crystal would distort at 0 K, and these numbers are for the undistorted form.", "Charges from +2 to 0 were calculated, in a supercell of 99 atoms whose images lie 12.6 Å apart. There, at one mean-value k-point, away from Γ, VASP relaxed five defect structures with PBEsol, and then, with r²SCAN, the best at each charge that the defect held. A relaxation stops, often at its first step in the second functional, once it is predicted to gain under 4 meV more in the first or 8 meV in the second, and that gain is counted. One that runs out of steps may have up to 50 meV left. The size correction (after Kumagai and Oba) uses a static permittivity taken as 15 to over 200 by axis. In our DFT code's perturbation theory with r²SCAN a polar vibration is imaginary, at 56i cm⁻¹, so the crystal has no static permittivity of its own, and that vibration is taken as real and very soft.", "The band edges are HSE06's, by our DFT code, 4.2 eV apart. Aligned by the mean electrostatic potential, HSE06's valence-band top lies 0.93 eV below r²SCAN's, and its conduction-band bottom 0.15 eV above r²SCAN's, whose gap is 3.15 eV with the supercell's settings. Unless it is said below, a deep level stays put while those edges move, so its depth changes by that edge's shift.", "The defect's levels aren't settled, since at a charge of +2 and 0 the whole cell rearranged. Started from the same rearrangement, the perfect supercell falls by 3.00 eV in PBEsol, so at the search's rough settings the crystal itself isn't stable.", "These further numbers aren't settled. States at a charge of +2 and 0 aren't counted, since the whole cell rearranged. If they are counted, then by r²SCAN's own states, at +2 and 0, (+2/0) lies 1.54 eV below the conduction-band bottom. A rearranged cell's energy may include the 3.00 eV that the perfect supercell gains too. The formation energy in mid-gap is then −3.88 eV, under the conditions of growth that favour the defect most."]}, "run_times": {"this_property": ["Our DFT code, r²SCAN single point (11 atoms, 64 k-points): 7 s on 4 vCPUs (AMD EPYC).", "Our DFT code, HSE06 single point with band energies (11 atoms, 25 k-points, bands at 3 k-points): 30 s on 16 vCPUs (AMD EPYC).", "Our DFT code, r²SCAN single point with band energies (11 atoms, 147 k-points, bands at 4 k-points): 10 s on 4 vCPUs (AMD EPYC).", "Our DFT code, r²SCAN DFPT Γ-point phonons, permittivity and Born charges with their ground state (11 atoms, 64 k-points, further k-points of its own for the field's response): 21 s on 16 vCPUs (AMD EPYC).", "pydefect, finite-size charge corrections, 4 runs: 2 to 4 s each on 4 vCPUs, summing to 13 s.", "Its runs, timed or not, include those on the perfect crystal, and any on an element, but not those behind its hull of competing phases."]}}